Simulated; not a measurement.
{"formula": "KGdPo2", "space_group": "R-3m", "property": "orbital make-up of the electronic states", "method": {"name": "r²SCAN+rVV10, with Löwdin's projections of the states", "program": "our DFT code", "known_error": "In our tests on 61 crystals, our DFT code and VASP agreed within 0.05 eV on a centre and 1 point on a share nine times in ten, but another choice of orbitals often changes a share by 10 to 60% of itself, and typically moves a centre by 0.1 eV, or by 0.3 for an early metal's d and 0.7 for a metal's p."}, "notes": ["Our DFT code projects the states on free atoms' orbitals, made orthogonal by Löwdin's method, and our own script averages over energy, so counts and shares are approximate.", "A shell's centre is the mean energy of the middle 80% of its filled states, over all its element's atoms, and its marks are the means around their 10% and 90% points. Its count includes its share of the bonds, so a formally empty shell has one too.", "r²SCAN puts Gd's filled 4f states about 3 eV too high, and its empty ones too low.", "Energies are from the valence-band top, and states are counted down to −12 eV, or −17 for K 3p, Gd 5d and Po 6p. A shell may have gaps between its marks, so its centre is a mean and needn't be a level. Weight in a distant band can pull a mark far out, and the centre too.", "The shares of the highest filled and the lowest empty state are means over any states that are degenerate with them. Those within 0.3 eV can differ, since a flatter band nearby can outweigh that state.", "The rest of the states lies in shells that aren't named, such as most elements' outer s, or in no orbital, as between the atoms. Most metals' empty p shells aren't projected on, so their neighbours' counts and shares take in part of that weight.", "The d shell of Gd is wide enough to take in part of the neighbours' states, so its weight in the filled states can be too high.", "These states are calculated without spin–orbit coupling, which would split Gd 4f and Po 6p.", "The remaining notes are on the crystal's structure and ground state.", "Nearly all the compounds of Po from which the hull is built are copies of like elements' compounds, so a missing competing phase is likelier than usual.", "Without spin–orbit coupling, the gap in r²SCAN+rVV10 of a compound of Pb, Bi or Po can be far wider than the real one, as it is in PbTe and Bi₂Te₃.", "With spin–orbit coupling a gap in r²SCAN+rVV10 is usually too narrow, so it needn't be nearer the real one than the gap without.", "r²SCAN+rVV10 can choose the wrong magnetic order, or give one to a crystal that really has none."], "structure": {"cell": {"a": 4.596, "c": 24.858}, "sites": [["K", "3a", 0, 0, 0], ["Gd", "3b", 0, 0, 0.5], ["Po", "6c", 0, 0, 0.2386]], "relaxed_in": "r²SCAN+rVV10", "starting_structure": "a guess, made by putting other elements into another crystal's structure, with its cell estimated from like compounds, by learned potentials and a fit to DFT's volumes"}, "values": {"filled_shells": {"K 3p": {"electrons_per_atom": 6.0, "centre_eV": -14.12, "lower_mark_eV": -14.2, "upper_mark_eV": -14.1}, "Gd 5d": {"electrons_per_atom": 1.8, "centre_eV": -2.16, "lower_mark_eV": -8.6, "upper_mark_eV": -1.1}, "Gd 4f": {"electrons_per_atom": 7.1, "centre_eV": -5.45, "lower_mark_eV": -5.5, "upper_mark_eV": -5.4}, "Po 6p": {"electrons_per_atom": 4.8, "centre_eV": -1.69, "lower_mark_eV": -2.9, "upper_mark_eV": -0.7}}, "shares_within_0.3_eV_of_the_valence_band_top_percent": {"Po 6p": 89, "Gd 4f": 5, "Gd 5d": 4, "the rest": 2}, "shares_within_0.3_eV_of_the_conduction_band_bottom_percent": {"Gd 4f": 90, "Gd 5d": 7, "Po 6p": 1, "the rest": 2}, "shares_of_the_highest_filled_state_percent": {"Po 6p": 92, "Gd 4f": 7, "the rest": 1}, "shares_of_the_lowest_empty_state_percent": {"Gd 5d": 82, "Po 6p": 5, "the rest": 13}}, "ground_state": {"method": "r²SCAN+rVV10", "program": "our DFT code", "energy_above_hull_meV_per_atom": 0, "magnetic_order": "antiferromagnetic"}, "notes_on_the_results": {"notes": ["The highest energy at which K 3p holds most of the states is −14.03 eV, and the next band begins 1.45 eV above that."]}, "run_times": {"this_property": ["Our DFT code, r²SCAN+rVV10 single point with density of states (8 atoms, 72 k-points, 672-point k-mesh for the density of states, spin-polarised): 59 s on 16 vCPUs (Intel Xeon)."]}}